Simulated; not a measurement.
{"formula": "Ga3AsTe2Se", "space_group": "Cm", "property": "orbital make-up of the electronic states", "method": {"name": "r²SCAN+rVV10, with Löwdin's projections of the states", "program": "our DFT code", "known_error": "In our tests on 61 crystals, our DFT code and VASP agreed within 0.05 eV on a centre and 1 point on a share nine times in ten, but another choice of orbitals often changes a share by 10 to 60% of itself, and typically moves a centre by 0.1 eV, or by 0.3 for an early metal's d and 0.7 for a metal's p."}, "notes": ["Our DFT code projects the states on free atoms' orbitals, made orthogonal by Löwdin's method, and our own script averages over energy, so counts and shares are approximate.", "A shell's centre is the mean energy of the middle 80% of its filled states, over all its element's atoms, and its marks are the means around their 10% and 90% points. Its count includes its share of the bonds, so a formally empty shell has one too.", "Energies are from the valence-band top, and states are counted down to −17 eV. A shell may have gaps between its marks, so its centre is a mean and needn't be a level. Weight in a distant band can pull a mark far out, and the centre too.", "The shares of the highest filled and the lowest empty state are means over any states that are degenerate with them. Those within 0.3 eV can differ, since a flatter band nearby can outweigh that state.", "The rest of the states lies in shells that aren't named, such as most elements' outer s, or in no orbital, as between the atoms.", "These states are calculated without spin–orbit coupling, which would split Se 4p and Te 5p.", "The remaining notes are on the crystal's structure and ground state.", "Without spin–orbit coupling, a narrow gap in r²SCAN+rVV10 of a compound of Sb, Te, Hg or Tl can be too wide as well as too narrow."], "structure": {"cell": {"a": 13.361, "b": 4.065, "c": 7.073, "beta": 99.12}, "sites": [["Ga", "2a", 0, 0, 0], ["Ga", "2a", 0.2358, 0, 0.7912], ["Ga", "2a", 0.4863, 0, 0.527], ["As", "2a", 0.4242, 0, 0.8335], ["Te", "2a", 0.6836, 0, 0.5537], ["Te", "2a", 0.9103, 0, 0.3132], ["Se", "2a", 0.1775, 0, 0.0867]], "relaxed_in": "r²SCAN+rVV10", "starting_structure": "a calculated one, made by putting other elements into a structure from the Materials Project or the Crystallography Open Database and relaxing it with the learned potential PET-OMat"}, "values": {"filled_shells": {"Ga 4s": {"electrons_per_atom": 1.1, "centre_eV": -7.19, "lower_mark_eV": -12.4, "upper_mark_eV": -4.1}, "Ga 4p": {"electrons_per_atom": 1.9, "centre_eV": null, "lower_mark_eV": null, "upper_mark_eV": -1.6}, "As 4s": {"electrons_per_atom": 1.5, "centre_eV": -11.16, "lower_mark_eV": -12.8, "upper_mark_eV": -6.8}, "As 4p": {"electrons_per_atom": 3.6, "centre_eV": -3.27, "lower_mark_eV": -6.7, "upper_mark_eV": -1.2}, "Te 5s": {"electrons_per_atom": 1.7, "centre_eV": -11.21, "lower_mark_eV": -12.5, "upper_mark_eV": -6.1}, "Te 5p": {"electrons_per_atom": 4.1, "centre_eV": -2.85, "lower_mark_eV": -6.1, "upper_mark_eV": -1.0}, "Se 4p": {"electrons_per_atom": 4.5, "centre_eV": -2.27, "lower_mark_eV": -5.4, "upper_mark_eV": -0.5}}, "shares_within_0.3_eV_of_the_valence_band_top_percent": {"Se 4p": 70, "Te 5p": 15, "As 4p": 11, "Ga 4p": 2, "the rest": 1}, "shares_within_0.3_eV_of_the_conduction_band_bottom_percent": {"Ga 4s": 38, "Te 5p": 21, "Ga 4p": 11, "As 4p": 9, "As 4s": 6, "Te 5s": 4, "Se 4p": 3, "the rest": 8}, "shares_of_the_highest_filled_state_percent": {"Se 4p": 62, "Te 5p": 24, "As 4p": 13, "the rest": 2}, "shares_of_the_lowest_empty_state_percent": {"Ga 4s": 46, "As 4s": 16, "Te 5p": 13, "Ga 4p": 10, "Te 5s": 8, "As 4p": 3, "Se 4p": 1, "the rest": 2}}, "ground_state": {"method": "r²SCAN+rVV10", "program": "our DFT code", "energy_above_hull_meV_per_atom": 17, "magnetic_order": "none"}, "notes_on_the_results": {"notes": ["Part of Ga 4p lies far down, among the s bands, which pull its lower mark down to −12.0 eV, and can pull its centre too, which comes out at −4.93 eV, so neither is given as a value."]}, "run_times": {"this_property": ["Our DFT code, r²SCAN+rVV10 single point with density of states (7 atoms, 320 k-points, 1,568-point k-mesh for the density of states): 43 s on 16 vCPUs (AMD EPYC)."]}}